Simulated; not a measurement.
{"formula": "Ba2CuGe3", "space_group": "Fmmm", "property": "optical response and colour of a metal", "method": {"name": "r²SCAN", "program": "dft", "known_error": "In our tests on 21 metals, its reflectance near 633 nm missed the measured one by 4 percentage points in the median, but by 19 to 28 in copper, TiN and AuAl₂, and in an earlier test by 38 in VN."}, "notes": ["The spectrum is that of independent particles, without local fields or spin–orbit coupling. The free electrons' damping isn't calculated, but taken as 0.1 eV. The transitions between bands are smeared by 0.1 eV, and their lifetimes, which would smooth peaks and dips, are left out.", "A reflectance is a flat surface's at normal incidence, and the colour is that of its mirror reflection in daylight. They and ε are means over polarisations. The film is free-standing and has that mean ε, and the sunlight is AM1.5G. The sphere is far smaller than the wavelength, and a value for a range is a mean over photon energy. The dip is the lowest clear local minimum from 390 to 750 nm, and its place is only rough."], "caution": "Some of these results are doubtful; see the notes after them.", "values": {"unscreened_plasma_energy_of_free_electrons_eV": null, "polarisation_of_plasmon_and_onset": "none, as they are those of the mean ε", "lowest_plasmon_eV": null, "interband_onset_eV": null, "reflectance_percent": {"450 nm": 39, "550 nm": 43, "633 nm": 43, "650 nm": 42}, "permittivity_at_633_nm": {"ε1": 6.6, "ε2": 15}, "dip_in_reflectance": {"wavelength_nm": 450, "reflectance_percent": 39}, "interband_ε2": {"0.5 eV": 17, "0.75 eV": 22, "1 eV": 19, "1.25 eV": 14, "1.5 eV": 16, "2 eV": 15, "3 eV": 12, "5 eV": 7.1}, "colour_CIELAB": {"L*": 71, "a*": 0, "b*": 4, "C*": 4}, "sunlight_absorbed_by_an_opaque_piece_percent": 57, "daylight_through_a_10_nm_film_percent": 33, "width_of_hyperbolic_range_eV": 0.0, "absorption_of_a_small_sphere_in_water_um2_per_um3": {"400 to 700 nm": 13, "700 to 1350 nm": 5.2}, "mean_interband_ε2_from_800_to_2500_nm": 18}, "structure": {"cell": {"a": 8.597, "b": 10.012, "c": 14.886}, "sites": [["Ba", "8f", 0.25, 0.25, 0.25], ["Ba", "8h", 0, 0.2419, 0], ["Cu", "8i", 0, 0, 0.3333], ["Ge", "8i", 0, 0, 0.1691], ["Ge", "16n", 0.2431, 0, 0.4154]], "relaxed_in": "r²SCAN", "starting_structure": "a calculated one, made by putting other elements into a structure from the Materials Project or the Crystallography Open Database and relaxing it with the learned potential PET-OMat"}, "ground_state": {"method": "r²SCAN", "program": "dft", "energy_above_hull_meV_per_atom": 0, "magnetic_order": "none"}, "notes_on_the_results": {"notes": ["In this method it is a semimetal, whose few free carriers depend on how the Fermi level is smeared. Their plasma energy comes out about 1.2 eV (1.4 along a, 1.1 along b and 0.9 along c), which is too rough to count as a value, and the plasmon gets none either.", "Up to 8 eV, the mean ε₂ of the transitions between bands has a local peak of 22 at 0.8 eV. It is already over 1 at 0.3 eV, the lowest energy that is looked at, so no onset is given.", "At 633 nm, by axis, ε is 4.5 + 20i along a, 8.9 + 4.7i along b and 6.5 + 20i along c. Depending on the polarisation, it reflects 51% along a, 28% along b and 49% along c, a contrast of 22 points by the unrounded values.", "The absorption of a small sphere of it in water has no strong, clear peak between 0.5 and 5 eV, but rises to 65 μm² per μm³ by 5 eV. The sphere's plasmon needs ε₁ near −3.5 and a small ε₂.", "From 3.12 eV to 5.89 eV, ε₁ is negative for one polarisation and positive for another, and that is the widest of several such stretches. But to count as hyperbolic it has to be larger in size than ε₂ in both, and no such range is 0.05 eV wide. Within that stretch it comes nearest at 4.72 eV, where ε is −2.1 + 7.1i along a, 4.3 + 7.1i along b and −2.8 + 6.7i along c."]}, "run_times": {"this_property": ["r²SCAN single point with independent-particle optics (12 atoms, 192 k-points, 48-point k-mesh for the optics, 190 bands, k·p interpolation between the k-points): 2.5 min on 4 vCPUs (AMD EPYC)."]}}